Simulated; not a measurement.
{"formula": "Sr3C3H2", "space_group": "Cmcm", "property": "spin–orbit splittings at the band edges", "method": {"name": "r²SCAN with spin–orbit coupling", "program": "dft", "known_error": "In our tests on 11 semiconductors with no atom heavier than tellurium, r²SCAN's split-off energies were typically 5% under the measured ones (in Carrier and Wei, arXiv:cond-mat/0403409), while its gaps are usually too narrow, and its spin splittings have had only one test against measurement (Sakano et al., arXiv:1205.3005)."}, "notes": ["The bands, and so the gap, were made self-consistent with spin–orbit coupling, with no atom moved.", "The crystal has an inversion, which with time reversal keeps every level twofold, so no band's spins are split.", "Coordinates of k are in the reciprocal axes of the conventional cell.", "The remaining notes are on the crystal's structure and ground state.", "The gap in r²SCAN is typically 20 to 30% too narrow, by our tests."], "structure": {"cell": {"a": 3.947, "b": 12.871, "c": 11.565}, "sites": [["Sr", "4c", 0, 0.0988, 0.25], ["Sr", "8f", 0, 0.3565, 0.0702], ["C", "4c", 0, 0.7376, 0.25], ["C", "8f", 0, 0.2732, 0.636], ["H", "4a", 0, 0, 0], ["H", "4c", 0, 0.4728, 0.25]], "relaxed_in": "r²SCAN", "starting_structure": "a guess, made by putting other elements into another crystal's structure, and relaxing or resizing it with learned potentials"}, "values": {"r²SCAN_gap_without_the_coupling_eV": 1.11, "r²SCAN_gap_with_the_coupling_eV": 1.11, "valence_top_at": "zone-boundary point k = (0, 1, 0)", "conduction_bottom_at": "near k = (0.42, 0, 0)", "valence_spin_splitting_meV": 0, "valence_spin_splitting_coefficient_α_eV_Å": 0, "conduction_spin_splitting_meV": 0, "conduction_spin_splitting_coefficient_α_eV_Å": 0}, "ground_state": {"method": "r²SCAN", "program": "dft", "energy_above_hull_meV_per_atom": 0, "magnetic_order": "none"}, "notes_on_the_results": {"notes": ["Without the coupling, neither edge is a threefold level that lies clear of the other bands, so no split-off energy is given."]}, "run_times": {"this_property": ["r²SCAN+SOC single point with band energies (16 atoms, 40 k-points, with a search for the band edges over many further k-points): 14 s on 16 vCPUs (AMD EPYC)."]}}